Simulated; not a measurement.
{"title": "H* + H* → H₂(g), at neighbouring atoms of two dimers in one row (Si–H and Si–H) on Si(001)-2×1, with one As atom as the first atom's partner in its dimer", "sort": "recombinative desorption", "process": "epitaxy on Si from the vapour, or its doping, pretreatment or contamination", "equation": "H* + H* → H₂(g)", "surface": "Si(001)-2×1, with one As atom as the first atom's partner in its dimer: rows of dimers, eight to a cell. It is clean but for the reacting site. The site is neighbouring atoms of two dimers in one row (Si and Si), which each bear H. In the equation, * marks a group on the surface.", "series": [{"series": "recombinative desorption, as a guest atom changes (reaction: H* + H* → H₂(g); crystal: Si; face: (001)-2×1; cover of the other sites: none; at neighbouring atoms of two dimers in one row (Si–H and Si–H))", "what_changes": "a guest atom", "here": "with one As atom as the first atom's partner in its dimer"}, {"series": "recombinative desorption, as the reaction changes (crystal: Si; face: (001)-2×1; cover of the other sites: none; site: neighbouring atoms of two dimers in one row; a guest atom: with one As atom as the first atom's partner in its dimer)", "what_changes": "the reaction", "here": "H* + H* → H₂(g), at neighbouring atoms of two dimers in one row (Si–H and Si–H)"}, {"series": "recombinative desorption, as the crystal changes (reaction: H* + H* → H₂(g); face: (001)-2×1; cover of the other sites: none; site: neighbouring atoms of two dimers in one row; a guest atom: with one As atom as the first atom's partner in its dimer)", "what_changes": "the crystal", "here": "Si, at neighbouring atoms of two dimers in one row (Si–H and Si–H)"}, {"series": "recombinative desorption, as the cover of the other sites changes (reaction: H* + H* → H₂(g); crystal: Si; face: (001)-2×1; a guest atom: with one As atom as the first atom's partner in its dimer; at neighbouring atoms of two dimers in one row (Si–H and Si–H))", "what_changes": "the cover of the other sites", "here": "none"}], "method": {"slab": "The slab has 7 atomic layers, and was built at the bulk's r²SCAN+rVV10 lattice constants. Its lowest two layers are held, as is the underside's ending of H. The top's reconstruction and cover were chosen, and weren't tested against others. For this record DFT relaxed all but the 64 held atoms of the slab's 146 (Si₁₁₁AsH₃₄), in a periodic cell of 15.37 by 15.37 Å at 90° (2.36 nm²) that is 22.5 Å high.", "dft": "Plane-wave PAW DFT in our DFT code, with a cutoff of 510 eV (around which the plane waves fade out), the single k-point (0.25, 0.25), Gaussian smearing of 0.02 eV and a dipole correction. Each gas is one molecule in a box, at the same cutoff. Structures were converged on r²SCAN+rVV10's own forces, to 0.03 eV/Å unless a doubt says otherwise, by our optimiser, in which a learned potential only chooses the next point. Each energy is then a single point with a search for lower electronic states, magnetic ones included. The values in HSE06-D3(BJ), rev-vdW-DF2 and RPBE are such single points on r²SCAN+rVV10's structures, and not those methods' own minima or saddles. RPBE has no dispersion term, so can put a state that dispersion binds, as it does a large adsorbed molecule, far too high.", "search": "Paths were searched with the potential PET-MAD (PET-MAD-S 1.6, learned from r²SCAN without spin), with D3(BJ) added. From 1 choice of reacting atoms it relaxed 95 poses with the bonds half made, tried to climb from 1 of them to saddles, and drove the bonds from 10 other starts, and found 11 paths, repeats included. One of the lowest paths was then tried in DFT. Each saddle has a negative curvature in DFT, and was followed down on both sides. A lower path, or another reaction altogether, may exist.", "zero_point_terms": "They are harmonic, from the vibrations of 9 atoms at and around the reacting bonds, with all the others held. Each is for r²SCAN+rVV10's own states, and needn't suit a method whose value is between others.", "warnings": "The optimiser's points go through the program's interface for dynamics, which can warn of a trajectory's energy whenever the search jumps to an unrelated structure. A real change of electronic state at a given structure shows against its single point, and is then listed as a doubt."}, "known_errors": ["This sort of step missed our check against measurements. Against 6 measured barriers to the desorption of H₂ from Si, Ge and diamond, and of HCl and HBr from Ge, with zero-point terms added and the lowest of our mechanisms for each, r²SCAN+rVV10 was off by 0.33 eV on average (15% of their mean size), and too high in 4. On the same structures the error was 0.34 eV (15%) in HSE06-D3(BJ), 0.43 eV (19%) in rev-vdW-DF2, 0.49 eV (21%) in RPBE. Of 8 differences over 0.3 eV between those cases, r²SCAN+rVV10 had the right sign in 8, and was off by 0.63 eV (39%) on average. Most of the references rest on desorption peaks with an assumed prefactor, and are uncertain by about 15%. The largest misses, on diamond, are each for one mechanism. ", "In 94 random steps of this kind, a second search with two to four times the tries found a path more than 0.1 eV lower, or one with no barrier, in 6, where barriers averaged 1.0 eV. Six slower ones hadn't ended, and neither search can find a mechanism that wasn't among its routes.", "On our structures, mostly of non-metals, VASP's single points repeated 133 of r²SCAN+rVV10's barriers to 0.008 eV on average (1% of their mean size), and 159 reaction energies to 0.012 eV (1%). A finer k-mesh moved such values by under 0.01 eV on average (under 1%), and by 0.17 eV at most.", "Energies are electronic ones, extrapolated to no smearing, with no zero-point, thermal or entropy terms and no spin–orbit coupling. They hold for this slab and coverage, and the slab's size wasn't varied for this case."], "doubts": ["Some of these results are doubtful; see the notes after them."], "reacting_bonds": {"site_and_mechanism": "the two groups join and leave", "bonds_to_form": ["H145–H146"], "bonds_to_break": ["Si11–H145", "Si15–H146"]}, "outcome": "One saddle was found on the path.", "values": [{"quantity": "barrier", "definition": "The energy of the saddle less that of the surface before the step.", "eV": {"r²SCAN+rVV10": 2.27, "HSE06-D3(BJ)": 2.23, "rev-vdW-DF2": 2.0, "RPBE": 2.05}, "agreement": "The slab's 3 methods with dispersion span 0.27 eV, or 12% of r²SCAN+rVV10's value.", "zero_point_term_to_add_eV": {"r²SCAN+rVV10": -0.1}}, {"quantity": "reverse barrier", "definition": "The energy of the saddle less that of the path's end.", "eV": {"r²SCAN+rVV10": 0.08, "HSE06-D3(BJ)": 0.08, "rev-vdW-DF2": 0.01, "RPBE": 0.09}, "agreement": "The slab's 3 methods with dispersion span 0.07 eV.", "zero_point_term_to_add_eV": {"r²SCAN+rVV10": 0.02}}, {"quantity": "reaction energy", "definition": "The energy of the products apart less that of the surface before the step. It's negative where the step releases energy. The surface after is the lowest of 3 relaxed forms.", "eV": {"r²SCAN+rVV10": 2.13, "HSE06-D3(BJ)": 2.1, "rev-vdW-DF2": 1.86, "RPBE": 1.74}, "agreement": "The slab's 3 methods with dispersion agree on the sign, and span 0.27 eV, or 13% of r²SCAN+rVV10's value. RPBE, without dispersion, has the same sign as r²SCAN+rVV10.", "zero_point_term_to_add_eV": {"r²SCAN+rVV10": -0.16}}, {"quantity": "reaction energy before anything leaves", "definition": "The energy of the path's end less that of the surface before the step.", "eV": {"r²SCAN+rVV10": 2.19, "HSE06-D3(BJ)": 2.15, "rev-vdW-DF2": 1.99, "RPBE": 1.96}, "agreement": "The slab's 3 methods with dispersion agree on the sign, and span 0.20 eV, or 9% of r²SCAN+rVV10's value. RPBE, without dispersion, has the same sign as r²SCAN+rVV10.", "zero_point_term_to_add_eV": {"r²SCAN+rVV10": -0.12}}, {"quantity": "desorption energy of what leaves", "definition": "The energy of the products apart less that of the path's end. It includes the surface's relaxation afterwards, and no barrier to it was searched for.", "eV": {"r²SCAN+rVV10": -0.05, "HSE06-D3(BJ)": -0.05}, "zero_point_term_to_add_eV": {"r²SCAN+rVV10": -0.04}}], "rate_constants": {"about": "log₁₀ of rates in s⁻¹ over one saddle at one site, by harmonic transition-state theory. Each takes its method's energies, and r²SCAN+rVV10's quantum vibrations of the atoms that the zero-point terms cover, with those under 50 cm⁻¹ raised to that. The spread is that of the methods with dispersion. It isn't the whole error, since tunnelling, other paths, anharmonic motion and the other atoms' entropy are left out. None is given where a barrier is too low for the theory, or from a molecule that the method binds by under 3kT. They haven't been checked against measurements, and aren't rates of growth or etching.", "tables": [{"of": "From the surface before the step over the saddle.", "rates": [{"celsius": 400, "log10_per_second": {"r²SCAN+rVV10": -2.5, "HSE06-D3(BJ)": -2.2, "rev-vdW-DF2": -0.5, "RPBE": -0.9}, "spread_in_decades": 2.0}, {"celsius": 600, "log10_per_second": {"r²SCAN+rVV10": 1.4, "HSE06-D3(BJ)": 1.6, "rev-vdW-DF2": 2.9, "RPBE": 2.6}, "spread_in_decades": 1.5}, {"celsius": 800, "log10_per_second": {"r²SCAN+rVV10": 3.8, "HSE06-D3(BJ)": 4.0, "rev-vdW-DF2": 5.1, "RPBE": 4.8}, "spread_in_decades": 1.3}, {"celsius": 1000, "log10_per_second": {"r²SCAN+rVV10": 5.5, "HSE06-D3(BJ)": 5.6, "rev-vdW-DF2": 6.5, "RPBE": 6.3}, "spread_in_decades": 1.0}]}]}, "notes": ["HSE06-D3(BJ)'s values are less sure, since the program warned of the surface before the step, the saddle, the path's end and the surface after the step (dispersion reference change)."], "states": {"about": "All of these are r²SCAN+rVV10's, unless a key names another method. An atom's number is its place in the cell, and a bonded neighbour is any atom within about 1.3 times the sum of the covalent radii, which at a saddle can be a mere contact. Energies count from the surface before the step, with any arriving gas far away. An imaginary wavenumber is from DFT's curvature along a direction that the optimiser's model gave, so its size is a lower limit. Stiff vibrations are the harmonic ones above 1300 cm⁻¹, of the atoms around the reacting bonds alone. Bader's charges are left out where their basins were doubtful, and on a slab with covalent bonds between like atoms, where their signs can mislead. Löwdin's are on another scale, and are too positive by the electrons that their orbitals miss, as their mean shows. Atoms' moments are Hirshfeld's. A slab's gap and edges are those of the whole thin slab at its k-points, surface states and underside included, so they aren't the material's own. Those points omit Γ, so they can overstate even the slab's gap, and serve only to compare states. Where a molecule has no bound empty level, its LUMO is a state of its box. The dipole is the whole cell's, and is positive where its positive end is on top.", "in_order": [{"state": "the surface before the step", "is": "a minimum", "energy_eV": 0.0, "lengths_Å": {"H145–H146": 3.84, "Si11–H145": 1.49, "Si15–H146": 1.49}, "stiff_vibrations_per_cm": [2164, 2170], "bonded_neighbours_Å": {"Si11": "H145 1.49, Si27 2.36, Si23 2.36, As12 2.46", "Si15": "H146 1.49, Si31 2.36, Si27 2.36, Si16 2.39", "H145": "Si11 1.49", "H146": "Si15 1.49"}, "loewdin_charges_e": {"Si11": 0.24, "Si15": 0.17, "H145": -0.04, "H146": -0.04, "mean of all atoms": 0.04}, "moments_muB": {"cell": 1.0, "Si16": 0.59}, "gap_eV": {"r²SCAN+rVV10": 0.58, "HSE06-D3(BJ)": 0.94}, "band_edges_from_the_vacuum_eV": {"r²SCAN+rVV10": {"highest_filled": -5.25, "lowest_empty": -4.67}, "HSE06-D3(BJ)": {"highest_filled": -5.4, "lowest_empty": -4.46}}, "dipole_e_Å": -0.25}, {"state": "the path's start", "is": "a minimum", "energy_eV": 0.0, "lengths_Å": {"H145–H146": 3.83, "Si11–H145": 1.49, "Si15–H146": 1.49}}, {"state": "the saddle", "is": "a saddle", "energy_eV": 2.27, "lengths_Å": {"H145–H146": 0.8, "Si11–H145": 2.25, "Si15–H146": 2.28}, "angles_deg": {"Si11–H145–H146": 130, "Si15–H146–H145": 131}, "imaginary_wavenumber_per_cm": 228, "stiff_vibrations_per_cm": [3176], "bonded_neighbours_Å": {"Si11": "Si27 2.32, Si23 2.36, As12 2.44", "Si15": "Si27 2.34, Si16 2.35, Si31 2.37", "H145": "H146 0.80", "H146": "H145 0.80"}, "loewdin_charges_e": {"Si11": 0.16, "Si15": -0.02, "H145": 0.01, "H146": 0.03, "mean of all atoms": 0.04}, "moments_muB": {"cell": 1.0, "Si16": 0.52, "Si11": 0.19, "Si15": -0.12}, "gap_eV": {"r²SCAN+rVV10": 0.47, "HSE06-D3(BJ)": 0.78}, "dipole_e_Å": -0.27}, {"state": "the path's end", "is": "a minimum", "energy_eV": 2.19, "lengths_Å": {"H145–H146": 0.75, "Si11–H145": 3.09, "Si15–H146": 3.24}, "stiff_vibrations_per_cm": [4349], "bonded_neighbours_Å": {"Si11": "Si27 2.33, Si23 2.34, As12 2.45", "Si15": "Si16 2.30, Si31 2.33, Si27 2.34", "H145": "H146 0.75", "H146": "H145 0.75"}, "loewdin_charges_e": {"Si11": 0.12, "Si15": 0.01, "H145": 0.03, "H146": 0.04, "mean of all atoms": 0.04}, "moments_muB": {"cell": 1.0, "Si11": 0.51, "Si16": 0.45, "Si15": -0.39}, "gap_eV": {"r²SCAN+rVV10": 0.51, "HSE06-D3(BJ)": 0.84}, "dipole_e_Å": -0.27}, {"state": "the surface after the step", "is": "a minimum", "bonded_neighbours_Å": {"Si11": "Si23 2.35, Si27 2.35, As12 2.42", "Si15": "Si16 2.31, Si27 2.33, Si31 2.33"}, "loewdin_charges_e": {"Si11": 0.14, "mean of all atoms": 0.04}, "moments_muB": {"cell": 1.0, "Si11": 0.57}, "gap_eV": {"r²SCAN+rVV10": 0.6, "HSE06-D3(BJ)": 0.97}, "band_edges_from_the_vacuum_eV": {"r²SCAN+rVV10": {"highest_filled": -5.33, "lowest_empty": -4.72}, "HSE06-D3(BJ)": {"highest_filled": -5.48, "lowest_empty": -4.52}}, "dipole_e_Å": -0.32}, {"state": "the leaving gas", "is": "a molecule of H₂", "lengths_Å": {"H145–H146": 0.74}, "stiff_vibrations_per_cm": [4432], "bonded_neighbours_Å": {"H145": "H146 0.74", "H146": "H145 0.74"}, "loewdin_charges_e": {"H145": 0.04, "H146": 0.04, "mean of all atoms": 0.04}, "homo_lumo_gap_eV": {"r²SCAN+rVV10": 10.91, "HSE06-D3(BJ)": 11.49}}]}, "structures": {"about": "Positions in Å of the reacting groups and the atoms that hold them, with the vacuum along +z. The slab is periodic in its plane, so two bonded atoms may be printed a cell apart. The minima and saddles are r²SCAN+rVV10's.", "the path's start": "Si11 8.46 7.67 14.95; As12 10.91 7.70 15.21; Si15 8.44 11.52 14.99; Si16 10.83 11.52 14.91; Si23 7.83 5.71 13.80; Si27 7.81 9.60 13.76; Si31 7.79 13.42 13.76; H145 7.98 7.70 16.36; H146 7.89 11.53 16.38", "the saddle": "Si11 8.51 7.72 14.79; As12 10.91 7.70 15.20; Si15 8.42 11.45 15.03; Si16 10.77 11.51 14.84; Si23 7.82 5.69 13.82; Si27 7.80 9.64 13.69; Si31 7.78 13.39 13.82; H145 8.19 9.05 16.58; H146 8.17 9.85 16.62", "the path's end": "Si11 8.48 7.65 14.86; As12 10.90 7.67 15.22; Si15 8.46 11.53 14.91; Si16 10.77 11.53 14.79; Si23 7.82 5.68 13.78; Si27 7.79 9.60 13.78; Si31 7.79 13.44 13.76; H145 8.06 9.04 17.58; H146 8.09 9.78 17.62"}, "notes_on_the_results": {"doubts": ["In at least one state a bare dimer is flat, with opposed spins, where the clean face's are buckled. ", "The products apart lie below the path's end, so the surface or the molecule has rearranged, and the desorption energy is no plain binding energy."]}, "run_times": ["relaxations with the learned potential PET-MAD and D3(BJ) (146 atoms): 79 s on 8 vCPUs (AMD EPYC).", "r²SCAN+rVV10 relaxation in our DFT code, with the learned potential PET-MAD choosing the steps, 6 runs (144 to 146 atoms): 186 to 755 s each on 16 vCPUs (AMD EPYC, Intel Xeon).", "r²SCAN+rVV10 single point in our DFT code, with a search for lower electronic states, 9 runs (144 to 146 atoms): 101 to 262 s each on 16 vCPUs (AMD EPYC).", "search for the step's paths with the learned potential PET-MAD and D3(BJ) (146 atoms): 690 s on 16 vCPUs (Intel Xeon).", "r²SCAN+rVV10 search for saddles and their ends in our DFT code, with the learned potential PET-MAD choosing the steps (146 atoms): 1,322 s on 16 vCPUs (AMD EPYC).", "r²SCAN+rVV10 relaxation of a molecule in our DFT code, with the learned potential PET-MAD choosing the steps (2 atoms): 11 s on 8 vCPUs (AMD EPYC).", "r²SCAN+rVV10 single point of a molecule in our DFT code, with a search for lower electronic states (2 atoms): 16 s on 8 vCPUs (AMD EPYC).", "rev-vdW-DF2 single point of a molecule in our DFT code, with a search for lower electronic states (2 atoms): 13 s on 8 vCPUs (AMD EPYC).", "RPBE single point of a molecule in our DFT code, with a search for lower electronic states (2 atoms): 8 s on 8 vCPUs (AMD EPYC).", "HSE06-D3(BJ) single point of a molecule in our DFT code, with a search for lower electronic states (2 atoms): 16 s on 8 vCPUs (AMD EPYC).", "rev-vdW-DF2 single point in our DFT code, with a search for lower electronic states (146 atoms): 120 s on 16 vCPUs (AMD EPYC).", "RPBE single point in our DFT code, with a search for lower electronic states (146 atoms): 89 s on 16 vCPUs (AMD EPYC).", "HSE06-D3(BJ) single point in our DFT code, with a search for lower electronic states (146 atoms): 18 s on one H200.", "rev-vdW-DF2 single points on 3 structures in our DFT code, with a search for lower electronic states (146 atoms): 422 s on 16 vCPUs (AMD EPYC).", "RPBE single points on 3 structures in our DFT code, with a search for lower electronic states (146 atoms): 413 s on 16 vCPUs (Intel Xeon).", "HSE06-D3(BJ) single points on 3 structures in our DFT code, with a search for lower electronic states (146 atoms): 59 s on one H200.", "r²SCAN+rVV10 force constants by finite differences in our DFT code, 4 runs (144 to 146 atoms): 1,188 to 1,528 s each on 16 vCPUs (AMD EPYC).", "r²SCAN+rVV10 force constants by finite differences in our DFT code (2 atoms): 29 s on 8 vCPUs (AMD EPYC)."]}